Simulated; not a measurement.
{"formula": "NbO(PO4)", "space_group": "P4/n", "property": "electric field gradients and quadrupole couplings", "method": {"name": "r²SCAN", "program": "dft", "known_error": "In our tests on 74 crystals, 83 quadrupole couplings of various elements lay typically 10% from the measured ones, and within 25% four times in five, though small ones can be far off."}, "notes": ["The gradients are for atoms at rest. Vzz is the tensor's principal value of largest size. A coupling is the size of eQVzz/h, for the isotope's tabulated quadrupole moment Q (Stone, IAEA, INDC(NDS)-0833, 2021). A site's number counts its element's sites in the structure's order.", "The remaining notes are on the crystal's structure and ground state.", "In a wide-gap oxide of Ti, V, Nb, Ta, Mo or W, the gap in r²SCAN is typically 0 to 15% below the measured edge of absorption, by our tests."], "values": {"sites": {"Nb": {"Vzz_1e21_V_per_m2": 0.87, "asymmetry": 0.0, "Vzz_axis": "along c (towards a neighbouring O)", "isotope": "93Nb", "quadrupole_coupling_size_MHz": 6.75, "highest_NQR_line_MHz": 1.12}, "P": {"Vzz_1e21_V_per_m2": 1.28, "asymmetry": 0.0}, "O1": {"Vzz_1e21_V_per_m2": -0.37, "asymmetry": 0.0, "isotope": "17O", "quadrupole_coupling_size_MHz": 0.232, "highest_NQR_line_MHz": 0.069}, "O2": {"Vzz_1e21_V_per_m2": 9.94, "asymmetry": 0.03, "isotope": "17O", "quadrupole_coupling_size_MHz": 6.15, "highest_NQR_line_MHz": 1.85}}}, "structure": {"origin_choice": 2, "cell": {"a": 6.419, "c": 4.103}, "sites": [["Nb", "2c", 0.25, 0.25, 0.2813], ["P", "2a", 0.25, 0.75, 0], ["O", "2c", 0.25, 0.25, 0.7097], ["O", "8g", 0.0561, 0.73, 0.786]], "relaxed_in": "r²SCAN", "starting_structure": "a measured one from the Crystallography Open Database"}, "ground_state": {"method": "r²SCAN", "program": "dft", "energy_above_hull_meV_per_atom": 0, "magnetic_order": "none"}, "notes_on_the_results": {"notes": ["By Löwdin's projections, Nb's d orbitals hold 2.96 electrons, and dxy + dx²−y² − (dxz + dyz)/2 − dz² is −0.23, with z along the axis of Vzz. These counts move charge from anions to cations, so they compare only between sites with like neighbours, and to about 0.03 electron. A positive imbalance makes Vzz more positive, but uneven p orbitals, which aren't counted, often outweigh it."]}, "run_times": {"this_property": ["r²SCAN single point with electric field gradients (14 atoms, 216 k-points): 8 s on 4 vCPUs (Intel Xeon).", "r²SCAN single point (14 atoms, 216 k-points): 13 s on 4 vCPUs (AMD EPYC).", "Together these used 84 vCPU-seconds."]}}